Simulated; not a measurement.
{"formula": "Eu2SiS4", "space_group": "P2_1/m", "property": "a calculation that gave no result", "of": {"calculation": "magnetocrystalline anisotropy", "settings": {"functional": "r2SCAN", "self-consistent": true}}, "method": {"name": "magnetocrystalline anisotropy, for the crystal as relaxed in r²SCAN", "program": "dft"}, "notes": ["The remaining notes are on the crystal's structure and ground state.", "r²SCAN can make the volume of a compound of divalent Eu 5% too small.", "r²SCAN puts europium's filled 4f states too high, so the real gap may be much wider than r²SCAN's.", "r²SCAN can choose the wrong magnetic order, or give one to a crystal that really has none."], "structure": {"cell": {"a": 6.547, "b": 6.584, "c": 8.09, "beta": 108.09}, "sites": [["Eu", "2e", 0.2175, 0.25, 0.0503], ["Eu", "2e", 0.2713, 0.25, 0.5693], ["Si", "2e", 0.7762, 0.25, 0.2012], ["S", "2e", 0.5821, 0.25, 0.3685], ["S", "2e", 0.6067, 0.25, 0.9317], ["S", "4f", 0.009, -0.0003, 0.7391]], "relaxed_in": "r²SCAN", "starting_structure": "a measured one from the Crystallography Open Database"}, "ground_state": {"method": "r²SCAN", "program": "dft", "energy_above_hull_meV_per_atom": 0, "magnetic_order": "ferromagnetic"}, "notes_on_the_results": {"notes": ["The anisotropy is not settled, since the spins' response to spin–orbit coupling comes out unstable. An unstable response may be the method's fault, or the calculated collinear order may be no minimum."]}, "run_times": {"this_calculation": ["r²SCAN single point with force-theorem magnetic anisotropy, stopped by an error, 3 runs (14 atoms, 54 k-points, spin-polarised): 41 to 77 s each on 16 vCPUs (AMD EPYC), summing to 2.7 min."]}}